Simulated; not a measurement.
{"formula": "Hf6FeCo5", "space_group": "Immm", "property": "Bader charges", "method": {"name": "r²SCAN, with Bader's analysis of the density", "program": "our DFT code", "known_error": "In our tests on over 100 crystals, our DFT code's and VASP's mean charges of an element differed by 0.01 e in the median, and by about 0.3 e at most, in perchlorates, where our DFT code's match a calculation with all the electrons."}, "notes": ["A Bader charge is not an oxidation state: in a salt it's usually smaller, and in an alloy it also counts how the atoms share the space.", "Our own script averages the atoms' charges, and gives any maximum of the density on a bond between two like atoms of a non-metal or metalloid to those atoms.", "Electrons between the atoms, as in an electride, count as an atom's unless the density has a maximum there.", "The values leave out spin–orbit coupling.", "The remaining notes are on the crystal's structure and ground state.", "r²SCAN puts the magnetic metals Cr, Fe and Co too low in energy beside many of their compounds, so one that has been made can seem unstable, most of all where that element is among its competing phases.", "r²SCAN can give a metal moments that are too large, or that the real one lacks, and can choose the wrong order."], "structure": {"cell": {"a": 4.477, "b": 6.329, "c": 13.432}, "sites": [["Hf", "4g", 0, 0.2479, 0], ["Hf", "8l", 0, 0.2512, 0.3344], ["Fe", "2b", 0, 0.5, 0.5], ["Co", "2c", 0.5, 0.5, 0], ["Co", "4i", 0, 0, 0.1671], ["Co", "4j", 0.5, 0, 0.3337]], "relaxed_in": "r²SCAN", "starting_structure": "a calculated one from the Alexandria database"}, "values": {"mean_charges_e": {"Hf": 1.36, "Fe": -1.37, "Co": -1.36}, "mean_basin_volumes_Å3": {"Hf": 14.1, "Fe": 17.6, "Co": 17.6}}, "ground_state": {"method": "r²SCAN", "program": "our DFT code", "energy_above_hull_meV_per_atom": 3, "magnetic_order": "ferromagnetic"}, "run_times": {"this_property": ["Our DFT code, r²SCAN single point with Bader charges (12 atoms, 480 k-points, spin-polarised): 2.6 min on 16 vCPUs (Intel Xeon)."]}}